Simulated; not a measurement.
{"formula": "C13H12N4O4", "space_group": "P2_1", "property": "electric field gradients and quadrupole couplings", "method": {"name": "r²SCAN+rVV10", "program": "dft", "known_error": "In our tests on 74 crystals, 83 quadrupole couplings of various elements lay typically 10% from the measured ones, and within 25% four times in five, though small ones can be far off."}, "notes": ["The gradients are for atoms at rest. Vzz is the tensor's principal value of largest size. A coupling is the size of eQVzz/h, for the isotope's tabulated quadrupole moment Q (Stone, IAEA, INDC(NDS)-0833, 2021). A site's number counts its element's sites in the structure's order.", "Our tests had no ²H, and no ¹⁴N in a molecule. Where water or a CH₃, NH₃ or NH₄ group turns, a measured coupling is an average, and can be far smaller.", "The remaining notes are on the crystal's structure and ground state.", "In a crystal of molecules, the gap in r²SCAN+rVV10 was typically 35 to 45% narrower than by G₀W₀ in our tests."], "structure": {"cell": {"a": 8.197, "b": 8.477, "c": 8.799, "beta": 94.52}, "sites": [["C", "2a", 0.0067, 0, 0.3987], ["C", "2a", 0.0201, 0.6168, 0.7112], ["C", "2a", 0.1123, 0.4665, 0.5015], ["C", "2a", 0.1476, 0.257, 0.863], ["C", "2a", 0.1662, 0.7017, 0.7194], ["C", "2a", 0.1743, 0.1259, 0.7715], ["C", "2a", 0.2575, 0.5524, 0.5072], ["C", "2a", 0.2699, 0.3679, 0.8905], ["C", "2a", 0.2823, 0.671, 0.6167], ["C", "2a", 0.3458, 0.3934, 0.2809], ["C", "2a", 0.389, 0.5213, 0.399], ["C", "2a", 0.415, 0.3445, 0.8249], ["C", "2a", 0.4377, 0.2048, 0.7364], ["H", "2a", 0.0723, 0.1401, 0.21], ["H", "2a", 0.0767, 0.0413, 0.7472], ["H", "2a", 0.09, 0.3726, 0.4191], ["H", "2a", 0.1205, 0.9342, 0.4076], ["H", "2a", 0.1898, 0.791, 0.8064], ["H", "2a", 0.2325, 0.4226, 0.2132], ["H", "2a", 0.2513, 0.4729, 0.9566], ["H", "2a", 0.3288, 0.7463, 0.2994], ["H", "2a", 0.3297, 0.2795, 0.3359], ["H", "2a", 0.3945, 0.739, 0.6227], ["H", "2a", 0.4438, 0.382, 0.2046], ["H", "2a", 0.5024, 0.4884, 0.4656], ["O", "2a", 0.025, 0.8938, 0.9933], ["O", "2a", 0.1223, 0.6925, 0.1233], ["O", "2a", 0.3459, 0.9643, 0.2336], ["O", "2a", 0.4819, 0.0697, 0.0583], ["N", "2a", 0.0093, 0.7823, 0.0805], ["N", "2a", 0.3138, 0.0995, 0.7126], ["N", "2a", 0.4231, 0.6711, 0.3241], ["N", "2a", 0.4632, 0.9664, 0.1531]], "relaxed_in": "r²SCAN+rVV10", "starting_structure": "a measured one from the Crystallography Open Database"}, "values": {"sites": {"C1": {"Vzz_1e21_V_per_m2": 3.07, "asymmetry": 0.1}, "C2": {"Vzz_1e21_V_per_m2": 3.05, "asymmetry": 0.09}, "C3": {"Vzz_1e21_V_per_m2": 3.01, "asymmetry": 0.07}, "C4": {"Vzz_1e21_V_per_m2": 2.62, "asymmetry": 0.67}, "C5": {"Vzz_1e21_V_per_m2": 3.23, "asymmetry": 0.01}, "C6": {"Vzz_1e21_V_per_m2": 4.13, "asymmetry": 0.48}, "C7": {"Vzz_1e21_V_per_m2": 2.62, "asymmetry": 0.53}, "C8": {"Vzz_1e21_V_per_m2": 4.38, "asymmetry": 0.22}, "C9": {"Vzz_1e21_V_per_m2": 2.85, "asymmetry": 0.15}, "C10": {"Vzz_1e21_V_per_m2": 0.91, "asymmetry": 0.26}, "C11": {"Vzz_1e21_V_per_m2": 3.27, "asymmetry": 0.32}, "C12": {"Vzz_1e21_V_per_m2": 2.76, "asymmetry": 0.35}, "C13": {"Vzz_1e21_V_per_m2": 2.53, "asymmetry": 0.17}, "H1": {"Vzz_1e21_V_per_m2": 2.87, "asymmetry": 0.05, "isotope": "2H", "quadrupole_coupling_size_MHz": 0.198, "highest_NQR_line_MHz": 0.151}, "H2": {"Vzz_1e21_V_per_m2": 2.79, "asymmetry": 0.04, "isotope": "2H", "quadrupole_coupling_size_MHz": 0.193, "highest_NQR_line_MHz": 0.146}, "H3": {"Vzz_1e21_V_per_m2": 2.86, "asymmetry": 0.06, "isotope": "2H", "quadrupole_coupling_size_MHz": 0.198, "highest_NQR_line_MHz": 0.151}, "H4": {"Vzz_1e21_V_per_m2": 2.89, "asymmetry": 0.05, "isotope": "2H", "quadrupole_coupling_size_MHz": 0.2, "highest_NQR_line_MHz": 0.152}, "H5": {"Vzz_1e21_V_per_m2": 2.84, "asymmetry": 0.04, "isotope": "2H", "quadrupole_coupling_size_MHz": 0.196, "highest_NQR_line_MHz": 0.149}, "H6": {"Vzz_1e21_V_per_m2": 2.74, "asymmetry": 0.02, "isotope": "2H", "quadrupole_coupling_size_MHz": 0.189, "highest_NQR_line_MHz": 0.143}, "H7": {"Vzz_1e21_V_per_m2": 2.78, "asymmetry": 0.01, "isotope": "2H", "quadrupole_coupling_size_MHz": 0.192, "highest_NQR_line_MHz": 0.144}, "H8": {"Vzz_1e21_V_per_m2": 3.38, "asymmetry": 0.18, "isotope": "2H", "quadrupole_coupling_size_MHz": 0.234, "highest_NQR_line_MHz": 0.186}, "H9": {"Vzz_1e21_V_per_m2": 2.77, "asymmetry": 0.01, "isotope": "2H", "quadrupole_coupling_size_MHz": 0.191, "highest_NQR_line_MHz": 0.144}, "H10": {"Vzz_1e21_V_per_m2": 2.9, "asymmetry": 0.06, "isotope": "2H", "quadrupole_coupling_size_MHz": 0.201, "highest_NQR_line_MHz": 0.154}, "H11": {"Vzz_1e21_V_per_m2": 2.79, "asymmetry": 0.02, "isotope": "2H", "quadrupole_coupling_size_MHz": 0.193, "highest_NQR_line_MHz": 0.145}, "H12": {"Vzz_1e21_V_per_m2": 2.6, "asymmetry": 0.05, "isotope": "2H", "quadrupole_coupling_size_MHz": 0.18, "highest_NQR_line_MHz": 0.137}, "O1": {"Vzz_1e21_V_per_m2": -21.9, "asymmetry": 0.72, "isotope": "17O", "quadrupole_coupling_size_MHz": 13.6, "highest_NQR_line_MHz": 3.75}, "O2": {"Vzz_1e21_V_per_m2": -21.8, "asymmetry": 0.76, "isotope": "17O", "quadrupole_coupling_size_MHz": 13.5, "highest_NQR_line_MHz": 3.71}, "O3": {"Vzz_1e21_V_per_m2": -21.7, "asymmetry": 0.78, "isotope": "17O", "quadrupole_coupling_size_MHz": 13.4, "highest_NQR_line_MHz": 3.69}, "O4": {"Vzz_1e21_V_per_m2": -21.8, "asymmetry": 0.73, "isotope": "17O", "quadrupole_coupling_size_MHz": 13.5, "highest_NQR_line_MHz": 3.73}, "N1": {"Vzz_1e21_V_per_m2": -2.07, "asymmetry": 0.39, "Vzz_axis": "at 61° to its shortest bond (to O)", "isotope": "14N", "quadrupole_coupling_size_MHz": 1.02, "highest_NQR_line_MHz": 0.868}, "N2": {"Vzz_1e21_V_per_m2": -8.87, "asymmetry": 0.08, "Vzz_axis": "at 55° to its shortest bond (to C)", "isotope": "14N", "quadrupole_coupling_size_MHz": 4.39, "highest_NQR_line_MHz": 3.37}, "N3": {"Vzz_1e21_V_per_m2": -6.39, "asymmetry": 0.48, "Vzz_axis": "at 89° to the line to its nearest atom, an H", "isotope": "14N", "quadrupole_coupling_size_MHz": 3.16, "highest_NQR_line_MHz": 2.75}, "N4": {"Vzz_1e21_V_per_m2": -1.88, "asymmetry": 0.48, "Vzz_axis": "at 60° to its shortest bond (to O)", "isotope": "14N", "quadrupole_coupling_size_MHz": 0.929, "highest_NQR_line_MHz": 0.809}}}, "ground_state": {"method": "r²SCAN+rVV10", "program": "dft", "energy_above_hull_meV_per_atom": 408, "magnetic_order": "none"}, "notes_on_the_results": {"notes": ["By Löwdin's projections, N1's p orbital along the axis of Vzz holds 1.12 electrons, and the two across it 1.07 each on average; N2's p orbital along the axis of Vzz holds 1.60 electrons, and the two across it 1.16 each on average; N3's p orbital along the axis of Vzz holds 1.54 electrons, and the two across it 1.24 each on average. These counts move charge from anions to cations, so they compare only between sites with like neighbours, and to about 0.03 electron. In our tests such counts followed large changes of a gradient, but not always those of about 10%."]}, "run_times": {"this_property": ["r²SCAN+rVV10 single point with electric field gradients (66 atoms, 72 k-points): 65 s on 16 vCPUs (Intel Xeon).", "r²SCAN+rVV10 single point (66 atoms, 72 k-points): 39 s on 16 vCPUs (AMD EPYC).", "Together these used 28 vCPU-minutes."]}}